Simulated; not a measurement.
{"formula": "C12H16N2O6S2", "space_group": "P2_1/c", "property": "Bader charges", "method": {"name": "r²SCAN+rVV10, with Bader's analysis of the density", "program": "our DFT code", "known_error": "In our tests on over 100 crystals, our DFT code's and VASP's mean charges of an element differed by 0.01 e in the median, and by about 0.3 e at most, in perchlorates, where our DFT code's match a calculation with all the electrons."}, "notes": ["Sites are numbered by element in the order of the structure's list, and are given only where an element's atoms differ by 0.05 e or more.", "A Bader charge is not an oxidation state: in a salt it's usually smaller, and in an alloy it also counts how the atoms share the space.", "Our own script averages the atoms' charges, and gives any maximum of the density on a bond between two like atoms of a non-metal or metalloid to those atoms.", "The remaining notes are on the crystal's structure and ground state.", "In a crystal of molecules, the gap in r²SCAN+rVV10 was typically 35 to 45% narrower than by G₀W₀ in our tests."], "structure": {"cell": {"a": 11.176, "b": 8.09, "c": 8.289, "beta": 98.52}, "sites": [["C", "4e", 0.0025, 0.1229, 0.2816], ["C", "4e", 0.0623, 0.012, 0.0334], ["C", "4e", 0.0914, 0.08, 0.192], ["C", "4e", 0.1201, 0.601, 0.2823], ["C", "4e", 0.1513, 0.5346, 0.4353], ["C", "4e", 0.4533, 0.5486, 0.0381], ["H", "4e", 0.0266, 0.1743, 0.4027], ["H", "4e", 0.1905, 0.6373, 0.2127], ["H", "4e", 0.1851, 0.0983, 0.2433], ["H", "4e", 0.4048, 0.0294, 0.6138], ["H", "4e", 0.3882, 0.607, 0.9444], ["H", "4e", 0.4262, 0.2458, 0.4191], ["H", "4e", 0.4388, 0.1365, 0.2512], ["H", "4e", 0.4488, 0.7639, 0.1701], ["O", "4e", 0.3241, 0.1733, 0.0363], ["O", "4e", 0.3326, 0.5959, 0.663], ["O", "4e", 0.3748, 0.5686, 0.3835], ["N", "4e", 0.486, 0.1814, 0.3575], ["S", "4e", 0.3073, -0.0058, 1.0073]], "relaxed_in": "r²SCAN+rVV10", "starting_structure": "a measured one from the Crystallography Open Database"}, "values": {"mean_charges_e": {"C": 0.01, "H": 0.25, "O": -1.41, "N": -1.16, "S": 3.37}, "charges_of_unlike_sites_e": {"C1": -0.02, "C2": 0.0, "C3": -0.02, "C4": -0.01, "C5": -0.2, "C6": 0.3, "H1": 0.07, "H2": 0.1, "H3": 0.08, "H4": 0.08, "H5": 0.1, "H6": 0.52, "H7": 0.49, "H8": 0.52}, "mean_basin_volumes_Å3": {"C": 10.9, "H": 4.8, "O": 17.1, "N": 12.6, "S": 5.1}}, "ground_state": {"method": "r²SCAN+rVV10", "program": "our DFT code", "energy_above_hull_meV_per_atom": 160, "magnetic_order": "none"}, "notes_on_the_results": {"notes": ["The basins leave out 7% of the cell, where the density is under 0.001 electrons per bohr³."]}, "run_times": {"this_property": ["Our DFT code, r²SCAN+rVV10 single point with Bader charges (76 atoms, 60 k-points): 65 s on 16 vCPUs (Intel Xeon)."]}}